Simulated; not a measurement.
{"material": "amorphous Al₈₃Sc₁₇ oxynitride with 18% N", "family": "amorphous high-κ oxides", "design": {"base": "Al", "second": "Sc", "second_percent": 17, "third": null, "third_percent": 0, "fourth": null, "fourth_percent": 0, "nitrogen": 18}, "nominal_atomic_percent": {"Al": 34.93, "N": 10.42, "O": 47.49, "Sc": 7.15}, "method": "One cell of this glass, which learned potentials quenched from the melt and DFT then relaxed. One cell's values scatter about the glass's. Springs kept the hot anions from pairing. So fast a quench leaves more disorder than a real glass has, and the composition may really crystallise or unmix. VASP then calculated the cells in r²SCAN+rVV10 at one k-point, without spin. A cell counts as relaxed if no force is over 0.15 eV/Å. A learned potential proposes how the ions follow a strain or a field, and directions in which it slides are pinned. That can leave one cell's modulus a fifth too high. The moduli are Voigt's averages, an upper bound. Neighbours are counted within 1.32 times the cation's usual distance to its three nearest anions, and their means are over the cations. The mean bond length averages each kind of bond's median. The formation energy is from the elements' crystals and molecules, whose runs had their own cutoff and k-meshes, with no correction. The electrons' responses are plain r²SCAN's. The spectrum is of independent electrons on a finer mesh, with the empty bands raised by HSE06's shift. Tauc's line is fitted where α is 30,000 to 200,000 per cm, and no gap is given where it ends well below the cells' lowest transitions. The index is at 633 nm, from ε∞ in a finite field, with that spectrum's dispersion.", "check_against_measurements": {"summary": "Against measurements on dense films and bulk glasses of oxides and oxynitrides, this method's mean error, and its root-mean-square error in a change, were: density 1% low and 5% (45 cases); Young's modulus 18% low and 21% (29 cases); index 1% high and 3% (34 cases); dielectric constant κ 3% low and 37% (76 cases); Tauc gap 13% low and 23% (31 cases, and 1 with no value). Over amorphous materials of all sorts, they were 1% high and 2% for 50 bond lengths, and 1% high and 13% for 53 coordination numbers. No formation energy or thermal conductivity was compared.", "properties": {"density": {"bar": "met", "least_change_taken_as_resolved": "12%"}, "Young's modulus": {"bar": "missed, with an error in a change of 21% (23% among films), against a bar of 11% and 64% for predicting no change", "least_change_taken_as_resolved": "26%"}, "refractive index": {"bar": "missed, with an error in a change of 4.1% among films, against a bar of 3.5% and 19% for predicting no change", "least_change_taken_as_resolved": "7%"}, "dielectric constant κ": {"bar": "missed, with an error in a change of 37% (45% among films), against a bar of 15% and 90% for predicting no change", "least_change_taken_as_resolved": "57%"}, "Tauc gap": {"bar": "missed, with an error in a change of 23%, against a bar of 9% and 39% for predicting no change", "least_change_taken_as_resolved": "26%"}, "mean bond length": {"bar": "missed, with an error in a change of 2.7% among films, against a bar of 2% and 22% for predicting no change", "least_change_taken_as_resolved": "4%"}, "mean coordination number": {"bar": "missed, with an error in a change of 13% (15% among films), against a bar of 10% and 69% for predicting no change", "least_change_taken_as_resolved": "17%"}}}, "atoms_in_the_cell": {"Al": 36, "N": 11, "O": 48, "Sc": 7}, "density_g_per_cm3": 3.058, "youngs_modulus_gpa": 146.744, "mean_coordination": 4.465, "mean_bond_length_angstrom": 1.877, "formation_energy_ev_per_atom": -2.916, "static_dielectric_constant": 9.003, "refractive_index": 1.804, "tauc_gap_ev": 5.016, "bulk_modulus_gpa": 105.413, "shear_modulus_gpa": 57.865, "electronic_dielectric_constant": 3.179, "hse06_gap_between_levels_at_gamma_ev": 4.674, "failures": [], "structure_from_the_learned_potential": {"cubic_cell_side_angstrom": 10.626, "positions_angstrom": {"Al": [[4.44, 0.321, 4.714], [6.207, 7.246, 3.835], [1.825, 4.753, 7.503], [10.18, 1.497, 0.349], [2.922, 4.753, 10.223], [8.845, 2.913, 2.632], [10.385, 4.408, 9.701], [6.877, 1.087, 7.944], [8.787, 9.737, 9.332], [6.115, 8.299, 6.787], [6.707, 6.849, 9.392], [3.306, 4.878, 2.679], [6.87, 5.316, 6.525], [1.315, 10.191, 3.95], [0.374, 5.069, 1.686], [7.522, 9.819, 4.226], [6.398, 4.376, 3.685], [7.826, 5.612, 1.334], [5.463, 3.991, 0.671], [9.688, 7.046, 10.162], [7.075, 1.831, 5.041], [1.112, 2.337, 2.593], [5.88, 9.655, 9.632], [3.834, 7.321, 8.321], [1.482, 2.229, 7.652], [7.756, 2.163, 10.24], [3.032, 8.278, 3.096], [4.149, 2.444, 2.834], [1.801, 5.869, 4.64], [9.958, 8.929, 6.174], [5.322, 3.337, 8.523], [1.24, 7.049, 8.917], [4.069, 0.594, 7.877], [7.524, 8.561, 1.28], [9.807, 5.875, 6.79], [1.564, 8.899, 0.88]], "N": [[5.04, 4.035, 2.547], [9.54, 5.657, 0.749], [6.193, 0.495, 4.099], [8.12, 8.085, 10.167], [0.582, 8.051, 10.262], [4.168, 3.392, 9.993], [10.29, 6.034, 8.62], [7.441, 0.349, 9.619], [6.457, 5.525, 0.091], [5.122, 7.848, 9.495], [2.703, 5.871, 8.698]], "O": [[0.84, 3.632, 8.468], [6.655, 8.467, 5.039], [10.125, 0.031, 10.071], [8.499, 4.779, 6.524], [4.671, 7.487, 3.095], [3.309, 4.932, 4.553], [2.452, 1.045, 8.476], [6.54, 2.517, 0.852], [6.925, 6.862, 7.558], [6.406, 5.795, 4.768], [9.697, 7.302, 5.848], [3.622, 5.571, 1.014], [2.197, 8.342, 7.989], [5.156, 1.88, 7.393], [0.927, 5.408, 6.116], [8.574, 2.191, 4.176], [5.98, 9.361, 0.861], [3.885, 1.963, 4.503], [7.859, 1.338, 6.516], [9.008, 9.998, 5.121], [6.228, 3.321, 5.057], [9.455, 2.89, 10.068], [6.97, 2.795, 8.793], [8.782, 1.589, 1.459], [1.17, 9.145, 2.586], [2.644, 3.314, 6.845], [3.176, 9.874, 3.996], [2.597, 3.211, 2.5], [7.828, 4.37, 2.644], [2.345, 7.507, 4.568], [3.071, 8.142, 1.337], [7.906, 9.71, 2.517], [6.263, 9.811, 7.692], [0.909, 9.615, 5.588], [1.152, 1.678, 0.982], [4.436, 7.704, 6.697], [9.773, 9.323, 7.895], [1.536, 5.669, 2.878], [7.204, 7.093, 2.294], [4.383, 1.095, 1.752], [4.602, 0.231, 9.506], [10.476, 3.575, 2.562], [3.898, 10.426, 6.336], [0.733, 1.21, 3.888], [1.234, 4.566, 0.202], [5.379, 4.586, 7.251], [2.153, 10.195, 10.512], [0.223, 1.249, 7.105]], "Sc": [[2.765, 8.773, 6.042], [9.769, 1.193, 5.54], [4.264, 3.577, 5.731], [3.211, 1.228, 0.04], [0.994, 10.01, 8.881], [4.78, 7.27, 0.916], [6.428, 0.6, 1.782]]}}, "structure_relaxed_by_dft": {"cubic_cell_side_angstrom": 10.624, "positions_angstrom": {"Al": [[4.441, 0.326, 4.72], [6.216, 7.254, 3.837], [1.816, 4.755, 7.508], [10.182, 1.491, 0.35], [2.916, 4.748, 10.224], [8.837, 2.907, 2.627], [10.378, 4.41, 9.703], [6.873, 1.083, 7.956], [8.784, 9.737, 9.327], [6.129, 8.301, 6.78], [6.711, 6.847, 9.389], [3.296, 4.876, 2.671], [6.873, 5.316, 6.517], [1.311, 10.192, 3.967], [0.365, 5.063, 1.678], [7.527, 9.829, 4.221], [6.394, 4.382, 3.681], [7.823, 5.607, 1.331], [5.466, 3.987, 0.671], [9.686, 7.044, 10.148], [7.064, 1.838, 5.047], [1.113, 2.337, 2.596], [5.885, 9.652, 9.622], [3.839, 7.314, 8.314], [1.473, 2.232, 7.654], [7.762, 2.154, 10.248], [3.031, 8.284, 3.098], [4.149, 2.444, 2.835], [1.791, 5.865, 4.63], [9.959, 8.932, 6.168], [5.326, 3.343, 8.522], [1.245, 7.048, 8.915], [4.055, 0.609, 7.88], [7.529, 8.555, 1.276], [9.808, 5.875, 6.787], [1.551, 8.899, 0.888]], "N": [[5.033, 4.039, 2.542], [9.535, 5.645, 0.726], [6.192, 0.501, 4.102], [8.116, 8.084, 10.159], [0.581, 8.052, 10.257], [4.169, 3.388, 9.993], [10.295, 6.033, 8.615], [7.434, 0.345, 9.639], [6.456, 5.522, 0.084], [5.127, 7.848, 9.49], [2.709, 5.869, 8.697]], "O": [[0.837, 3.63, 8.473], [6.662, 8.477, 5.038], [10.125, 0.032, 10.061], [8.502, 4.773, 6.531], [4.682, 7.515, 3.095], [3.305, 4.933, 4.543], [2.442, 1.05, 8.482], [6.54, 2.511, 0.859], [6.926, 6.859, 7.553], [6.412, 5.8, 4.769], [9.698, 7.302, 5.84], [3.619, 5.574, 1.012], [2.205, 8.341, 7.987], [5.153, 1.884, 7.396], [0.925, 5.399, 6.112], [8.558, 2.183, 4.168], [5.975, 9.345, 0.855], [3.877, 1.966, 4.505], [7.847, 1.34, 6.521], [9.018, 10.005, 5.11], [6.221, 3.33, 5.055], [9.456, 2.883, 10.065], [6.965, 2.787, 8.807], [8.784, 1.582, 1.454], [1.172, 9.149, 2.599], [2.641, 3.313, 6.85], [3.175, 9.875, 4.008], [2.598, 3.207, 2.492], [7.818, 4.362, 2.635], [2.353, 7.501, 4.564], [3.064, 8.144, 1.341], [7.894, 9.711, 2.511], [6.287, 9.802, 7.698], [0.918, 9.603, 5.6], [1.157, 1.666, 0.986], [4.449, 7.705, 6.695], [9.766, 9.319, 7.889], [1.528, 5.658, 2.871], [7.205, 7.086, 2.293], [4.383, 1.092, 1.755], [4.594, 0.22, 9.497], [10.467, 3.565, 2.549], [3.905, 10.425, 6.344], [0.734, 1.216, 3.898], [1.235, 4.56, 0.203], [5.384, 4.59, 7.249], [2.156, 10.186, 10.51], [0.22, 1.245, 7.103]], "Sc": [[2.779, 8.767, 6.038], [9.753, 1.215, 5.544], [4.255, 3.582, 5.729], [3.203, 1.22, 0.046], [1.0, 10.004, 8.878], [4.775, 7.281, 0.917], [6.413, 0.591, 1.76]]}}, "run_times": ["melt and quench on the learned potential PET-MAD-S 1.6 (with VASP's single points, to correct its pressure), 6 runs (100 to 102 atoms): 5,392 to 9,258 s each on 4 vCPUs (AMD EPYC).", "r²SCAN+rVV10 relaxation in VASP, 6 runs (100 to 102 atoms): 224 to 802 s each on 16 vCPUs (AMD EPYC, Intel Xeon).", "r²SCAN response to a field in VASP, 4 runs (100 to 102 atoms): 989 to 1,575 s each on 16 vCPUs (AMD EPYC).", "r²SCAN+rVV10 force constants in VASP, 4 runs (100 to 102 atoms): 423 to 850 s each on 16 vCPUs (AMD EPYC, Intel Xeon).", "r²SCAN+rVV10 elastic constants in VASP, 6 runs (100 to 102 atoms): 674 to 1,337 s each on 16 vCPUs (AMD EPYC).", "HSE06 levels in VASP, 4 runs (100 to 102 atoms): 120 to 250 s each on 16 vCPUs (AMD EPYC, Intel Xeon).", "r²SCAN optical spectrum in VASP, 4 runs (100 to 102 atoms): 521 to 801 s each on 16 vCPUs (AMD EPYC)."]}